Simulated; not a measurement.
{"formula": "In2Ti2O7", "space_group": "C2/m", "property": "point defect", "of": {"defect": "O vacancy", "site": ["O", "2c", 0, 0, 0.5]}, "method": {"name": "HSE06 supercell at one k-point, with the atoms held where r²SCAN left them after a search in PBEsol, and corrected for its size", "program": "VASP 6.6.1, with our DFT code for the band gap and the permittivities, and pydefect 0.10.1 for the correction", "known_error": "Seven anion vacancies' levels were 0.5 eV from measured ones on average."}, "notes": ["In such a compound of Ti, HSE06's gap may be too wide as well as too narrow, and the levels' depths err with it.", "The remaining notes are on the crystal's structure and ground state.", "In a wide-gap oxide of Ti, V, Nb, Ta, Mo or W, the gap in r²SCAN is typically 0 to 15% below the measured edge of absorption, by our tests."], "caution": "Some of these results are doubtful; see the notes after them.", "values": {"host_band_gap_eV": 4.86, "stable_charges": [2, 0], "further_charges_may_be_stable": true, "transition_levels": [{"charges": "+2/0", "above_valence_band_eV": 3.85, "below_conduction_band_eV": 1.01}]}, "structure": {"cell": {"a": 6.493, "b": 9.064, "c": 5.208, "beta": 100.72}, "sites": [["In", "4g", 0, 0.3117, 0], ["Ti", "4i", 0.2501, 0, 0.3994], ["O", "2c", 0, 0, 0.5], ["O", "4i", 0.429, 0, 0.7271], ["O", "8j", 0.2322, 0.1699, 0.2062]], "relaxed_in": "r²SCAN", "starting_structure": "a calculated one, made by putting other elements into a structure from the Materials Project or the Crystallography Open Database and relaxing it with the learned potential PET-OMat"}, "ground_state": {"method": "r²SCAN", "program": "our DFT code", "energy_above_hull_meV_per_atom": 33, "magnetic_order": "none"}, "notes_on_the_results": {"notes": ["Charges from +2 to 0 were calculated, in a supercell of 66 atoms whose images lie 10.4 Å apart. There, at one mean-value k-point, away from Γ, VASP relaxed eight defect structures with PBEsol, and then, with r²SCAN, the best at each charge that the defect held. A relaxation stops, often at its first step in the second functional, once it is predicted to gain under 4 meV more in the first or 8 meV in the second, and that gain is counted. One that runs out of steps may have up to 50 meV left. The size correction (after Kumagai and Oba) uses a static permittivity of 10.6 to 18.1 by axis. Of three sites it is on the one that is lowest at a charge of +2, by 0.25 and 0.56 eV in PBEsol. Its other charges were started only there, and on another site its levels may differ.", "VASP then ran HSE06 on three of the defect's structures and on the perfect cell, with the atoms held. Those are the states that were stable in r²SCAN or might become so, and the hybrid hasn't tested any other charge. The valence-band top is the perfect cell's highest level, moved by r²SCAN's step from its k-point to the true top, and the gap of 4.9 eV is HSE06's by our DFT code.", "As the Fermi level rises through the gap, the defect's charge seems to go from +2 to 0. (+2/0) lies 3.85 eV above the valence-band top and 1.01 eV below the conduction-band bottom. It takes more than one electron at once (negative U), and there the charge +1 lies 0.21 eV higher. No negative state was found to be stable in the gap.", "Counting from the valence-band top, the study from r²SCAN's energies, in the same gap, has (+2/0) at 3.72 eV.", "At a charge of +2, its 2 nearest Ti (at first 1.80 Å away) move about 0.35 Å outwards. At a charge of 0, its 2 nearest Ti (at first 1.80 Å away) move about 0.25 Å inwards.", "No run was made at a negative charge, since the search stops where PBEsol shows no level of the defect's own for more electrons, so such a state isn't ruled out.", "The study in r²SCAN has these doubts, which the hybrid hasn't tested. A separate search, for the crystal's neutral vacancies, which our DFT code relaxed from a learned potential's guesses, found this defect lower, with a formation energy at the valence-band top of 1.65 eV at a charge of 0, though perhaps on another site. So a stable charge or a level may be missing or wrong here."]}, "run_times": {"this_property": ["Our DFT code, r²SCAN single point (11 atoms, 64 k-points): 7 s on 4 vCPUs (AMD EPYC).", "Our DFT code, HSE06 single point with band energies (11 atoms, 36 k-points, bands at 5 k-points): 35 s on 16 vCPUs (AMD EPYC).", "Our DFT code, r²SCAN single point with band energies (11 atoms, 144 k-points, bands at 4 k-points): 9 s on 4 vCPUs (AMD EPYC).", "Our DFT code, r²SCAN DFPT Γ-point phonons, permittivity and Born charges with their ground state (11 atoms, 64 k-points, further k-points of its own for the field's response): 20 s on 16 vCPUs (AMD EPYC).", "pydefect, finite-size charge corrections, 10 runs: 2 to 3 s each on 4 vCPUs (AMD EPYC), summing to 24 s.", "Its runs, timed or not, include those on the perfect crystal, and the semilocal search for the defect's structures."]}}